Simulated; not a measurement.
{"formula": "Ti3NiGa2", "space_group": "P4/mmm", "property": "plasma frequency and Fermi velocity", "method": {"name": "r²SCAN", "program": "The DFT code and BoltzTraP2 26.3.1", "known_error": "In our tests on 28 metals, its plasma frequencies missed the measured ones by 13% in the median and were mostly too high, most of all in the magnets Fe and FeSn, at 1.7 and 2.6 times the measured."}, "notes": ["BoltzTraP2 interpolated the bands from 312 irreducible k-points. The sums over the Fermi surface are at 300 K, without spin–orbit coupling. The plasma frequency is Drude's, unscreened. All electrons are taken to have one mean free path λ, which isn't calculated. Correlations that make electrons heavier are left out.", "These are the figures of the magnetic order that is given, and can change much with that order."], "caution": "The crystal's structure or ground state is in some doubt; see the notes after the results.", "values": {"plasma_frequency_eV": 3.42, "rms_fermi_velocity_1e5_m_per_s": 3.08, "resistivity_times_mean_free_path_1e-16_ohm_m2": 14.3, "lowest_plasma_frequency_eV": 2.17, "highest_plasma_frequency_eV": 3.89, "resistivity_times_mean_free_path_along_best_axis_1e-16_ohm_m2": 11.2, "resistivity_times_mean_free_path_along_worst_axis_1e-16_ohm_m2": 32.2}, "structure": {"cell": {"a": 2.775, "c": 11.493}, "sites": [["Ti", "1a", 0, 0, 0], ["Ti", "2g", 0, 0, 0.3492], ["Ni", "1d", 0.5, 0.5, 0.5], ["Ga", "2h", 0.5, 0.5, 0.1734]], "relaxed_in": "r²SCAN", "starting_structure": "a calculated one from the Alexandria database"}, "ground_state": {"method": "r²SCAN", "program": "dft", "energy_above_hull_meV_per_atom": 72, "magnetic_order": "antiferromagnetic", "kind_of_order_is_decided_in_this_method": false}, "notes_on_the_results": {"notes": ["The plasma frequency is 3.89 eV in the ab plane and 2.17 along c, with a root mean square of 3.42. On their own k-mesh, these sums have 0.70 states per eV and atom at the Fermi level.", "The resistivity times λ is 11.2 × 10⁻¹⁶ Ω m² in the ab plane and 32.2 along c, with a harmonic mean of 14.3.", "The remaining notes are on the crystal's structure and ground state.", "The magnetic order is undecided, since the lowest states are too close to rank with confidence. DFT often gives a metal weak moments that the real one lacks, so this one's may not be real."]}, "run_times": {"this_property": ["r²SCAN single point with band energies, 5 runs (12 atoms, 648 k-points, spin-polarised): from 14 s (bands at 64 k-points) to 51 s (bands at 320 k-points) on 16 vCPUs (AMD EPYC), summing to 2.6 min.", "BoltzTraP2, band interpolation and Boltzmann transport, 3 runs (12 atoms, 20 bands): from 5 s (64 irreducible k-points) to 8 s (312 irreducible k-points) on 4 vCPUs (AMD EPYC), summing to 18 s.", "Together these used 43 vCPU-minutes."]}}